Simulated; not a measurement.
{"formula": "C14H15NO5", "space_group": "P1", "property": "refractive index and optical absorption", "method": {"name": "r²SCAN+rVV10 by independent particles, moved to HSE06's gap, without excitons, local fields, phonons or spin–orbit coupling", "program": "dft", "known_error": "In our tests on three crystals of molecules or rare-gas atoms the refractive index was 6 to 9% too high, partly because their relaxed cells are denser than the measured ones."}, "notes": ["Local fields, which are strong in a molecule or a molecular ion, would lower the index most along its bonds, and can halve the birefringence, though they hardly changed a carbonate's.", "The onsets rest on HSE06's gap, which is too narrow in such crystals, and leave out excitons, which lower a real edge and so take back much of that error, or reverse it. In our two tests, that gap lay 0.3 and 0.4 eV above the measured edge of absorption.", "Coordinates of k are in the reciprocal axes of the conventional cell.", "The remaining notes are on the crystal's structure and ground state.", "In a crystal of molecules, the gap in r²SCAN+rVV10 was typically 35 to 45% narrower than by G₀W₀ in our tests."], "values": {"refractive_index_at_long_wavelengths": 1.8, "electronic_permittivity": 3.23, "refractive_index_at_589_nm": 1.87, "refractive_index_at_589_nm_by_polarisation": {"at 51° from a": 1.55, "at 42° from c": 1.87, "at 40° from a": 2.14}, "birefringence_at_long_wavelengths": 0.471, "birefringence_at_589_nm": 0.589, "abbe_number": 13, "onset_of_direct_absorption_at_1_per_μm_eV": 3.67, "onset_above_band_gap_eV": 0.0, "onset_of_direct_absorption_at_10_per_μm_eV": 3.68, "direct_absorption_at_589_nm_per_μm": 0, "efficiency_of_an_ideal_solar_cell_0.5_μm_thick_by_direct_absorption_percent": 0.6}, "structure": {"cell": {"a": 5.208, "b": 5.815, "c": 10.279, "alpha": 88, "beta": 76.31, "gamma": 80.93}, "sites": [["C", "1a", 0, 0, 0], ["C", "1a", 0.0086, 0.8407, 0.8957], ["C", "1a", 0.2326, 0.7085, 0.2673], ["C", "1a", 0.247, 0.5404, 0.1702], ["C", "1a", 0.3853, 0.0603, 0.344], ["C", "1a", 0.4163, 0.8661, 0.2474], ["C", "1a", 0.4448, 0.5284, 0.054], ["C", "1a", 0.4644, 0.1697, 0.5626], ["C", "1a", 0.5679, 0.3973, 0.5119], ["C", "1a", 0.5938, 0.071, 0.675], ["C", "1a", 0.617, 0.8457, 0.1296], ["C", "1a", 0.6347, 0.6805, 0.0302], ["C", "1a", 0.8363, 0.6836, 0.9083], ["C", "1a", 0.8546, 0.5194, 0.7973], ["H", "1a", 0.0064, 0.5558, 0.7093], ["H", "1a", 0.1007, 0.4226, 0.1854], ["H", "1a", 0.1647, 0.8472, 0.8056], ["H", "1a", 0.1751, 0.1135, 0.3924], ["H", "1a", 0.2468, 0.2031, 0.5969], ["H", "1a", 0.4497, 0.3991, 0.9799], ["H", "1a", 0.4659, 0.2096, 0.2931], ["H", "1a", 0.4895, 0.8307, 0.4948], ["H", "1a", 0.5137, 0.1769, 0.765], ["H", "1a", 0.5541, 0.8942, 0.6988], ["H", "1a", 0.6625, 0.531, 0.77], ["H", "1a", 0.7325, 0.9714, 0.4124], ["H", "1a", 0.8105, 0.0652, 0.6451], ["H", "1a", 0.907, 0.3403, 0.8293], ["H", "1a", 0.9362, 0.5897, 0.3919], ["O", "1a", 0.0402, 0.7263, 0.3812], ["O", "1a", 0.1511, 0.1399, 0.9985], ["O", "1a", 0.441, 0.5804, 0.5702], ["O", "1a", 0.7795, 0.3769, 0.4203], ["O", "1a", 0.7948, 0.9981, 0.1145], ["N", "1a", 0.5295, 0.9944, 0.453]], "relaxed_in": "r²SCAN+rVV10", "starting_structure": "a measured one from the Crystallography Open Database"}, "ground_state": {"method": "r²SCAN+rVV10", "program": "dft", "energy_above_hull_meV_per_atom": 164, "magnetic_order": "none"}, "notes_on_the_results": {"notes": ["Every transition is moved up by 0.70 eV, which makes the least direct gap 3.67 eV, as in HSE06. That is also its band gap.", "The transition across r²SCAN+rVV10's least direct gap, at the zone-boundary point k = (0.5, 0.5, 0), is allowed: its Kane energy 2|p|²/m is 1.74 eV, as a mean over polarisations.", "Some polarisation reaches 1 per μm at 3.67 eV, and at 3.87 eV all of them do, a spread of 0.20 eV. The first polarisation lies at 37° from a and the last at 32° from b, 87° apart.", "Up to 11 eV, the mean ε₂, smoothed by 0.1 eV, has 6 peaks, of which the lowest in energy and the most prominent are 5.3 at 3.9 eV, 1.5 at 5.0 eV, 4.2 at 5.7 eV and 1.5 at 7.5 eV."]}, "run_times": {"this_property": ["HSE06 single point with band energies (35 atoms, 32 k-points, bands at 5 k-points): 27 s on 16 vCPUs (AMD EPYC).", "r²SCAN+rVV10 single point with independent-particle optics (35 atoms, 72 k-points, 131 bands, k·p interpolation between the k-points): 34 s on 16 vCPUs (AMD EPYC).", "r²SCAN+rVV10 single point with independent-particle optics (35 atoms, 72 k-points, 1 k-point for the optics, 48 empty bands): 29 s on 16 vCPUs (AMD EPYC).", "Together these used 24 vCPU-minutes."]}}